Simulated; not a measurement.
{"formula": "Ba2LaFe2O7", "space_group": "I4/mmm", "property": "optical response and colour of a metal", "method": {"name": "r²SCAN+U (U = 2.5 eV on Fe)", "program": "dft", "known_error": "In our tests on 21 metals, its reflectance near 633 nm missed the measured one by 4 percentage points in the median, but by 19 to 28 in copper, TiN and AuAl₂, and in an earlier test by 38 in VN."}, "notes": ["The spectrum is that of independent particles, without local fields or spin–orbit coupling. The free electrons' damping isn't calculated, but taken as 0.1 eV. The transitions between bands are smeared by 0.1 eV, and their lifetimes, which would smooth peaks and dips, are left out.", "A reflectance is a flat surface's at normal incidence, and the colour is that of its mirror reflection in daylight. They and ε are means over polarisations. The film is free-standing and has that mean ε, and the sunlight is AM1.5G. The sphere is far smaller than the wavelength, and a value for a range is a mean over photon energy. The dip is the lowest clear local minimum from 390 to 750 nm, and its place is only rough.", "These are the figures of the magnetic order that is given, and can change much with that order. The plasma energy and colour can be far off if the moments are false. r²SCAN+U misplaces the f levels of La, so the transitions from or to them are unreliable.", "The lowest plasmon is taken as the first energy at which ε₁ rises through zero with an ε₂ under 2, or under 5 if that zero is sharp. The strongest peak of energy loss can lie far higher.", "The remaining notes are on the crystal's structure and ground state.", "r²SCAN+U can choose the wrong magnetic order, or give one to a crystal that really has none."], "caution": "The crystal's structure or ground state is in some doubt; see the notes after the results.", "values": {"unscreened_plasma_energy_of_free_electrons_eV": 1.98, "least_unscreened_plasma_energy_over_polarisations_eV": 0.18, "polarisation_of_plasmon_and_onset": "across c", "lowest_plasmon_eV": 1.19, "interband_onset_eV": 0.4, "width_of_clear_window_above_plasmon_eV": 0.9, "reflectance_percent": {"450 nm": 18, "550 nm": 14, "633 nm": 13, "650 nm": 12}, "permittivity_at_633_nm": {"ε1": 4.0, "ε2": 1.1}, "dip_in_reflectance": {"wavelength_nm": 670, "reflectance_percent": 11}, "interband_ε2": {"0.5 eV": 2.1, "0.75 eV": 4.7, "1 eV": 4.0, "1.25 eV": 4.1, "1.5 eV": 2.4, "2 eV": 1.2, "3 eV": 2.2, "5 eV": 1.7}, "colour_CIELAB": {"L*": 44, "a*": 1, "b*": -8, "C*": 8}, "sunlight_absorbed_by_an_opaque_piece_percent": 77, "daylight_through_a_10_nm_film_percent": 84, "width_of_hyperbolic_range_eV": 0.39, "absorption_of_a_small_sphere_in_water_um2_per_um3": {"400 to 700 nm": 5.4, "700 to 1350 nm": 10}, "mean_interband_ε2_from_800_to_2500_nm": 3.7}, "structure": {"cell": {"a": 3.963, "c": 20.947}, "sites": [["Ba", "4e", 0, 0, 0.1818], ["La", "2a", 0, 0, 0], ["Fe", "4e", 0, 0, 0.4062], ["O", "2b", 0, 0, 0.5], ["O", "4e", 0, 0, 0.3131], ["O", "8g", 0, 0.5, 0.0862]], "relaxed_in": "r²SCAN+U (U = 2.5 eV on Fe)", "starting_structure": "a guess, made by putting other elements into another crystal's structure, and relaxing or resizing it with learned potentials"}, "ground_state": {"method": "r²SCAN+U", "program": "dft", "energy_above_hull_meV_per_atom": 10, "magnetic_order": "ferromagnetic", "kind_of_order_is_decided_in_this_method": false}, "notes_on_the_results": {"notes": ["The free electrons' plasma energy is 1.98 eV (2.4 across c and 0.2 along c). The plasmon is given for light polarised across c, where the crystal conducts best. With the transitions between bands, the lowest plasmon lies at 1.19 eV, where that polarisation's ε₁ rises through zero and ε₂, with the free electrons' part, is 0.92. By axis, the lowest plasmons are: 1.19 eV across c and none under 8 eV (a zero at 1.76 eV is too damped) along c.", "Up to 8 eV, the mean ε₂ of the transitions between bands has local peaks of 4.7 at 0.8 eV, 4.7 at 3.7 eV and 3.8 at 6.8 eV. For light polarised across c, the ε₂ of the transitions between bands first reaches 1 at 0.40 eV. It stays under 1 from the plasmon up to 2.09 eV, which is a clear window of 0.90 eV.", "Between 0.5 and 5 eV, a small sphere of it in water absorbs with its most prominent peak at 0.98 eV, where its cross-section for each volume is 27 μm² per μm³ and ε is −2.6 + 2.3i for the polarisation that absorbs most. The sphere's plasmon needs ε₁ near −3.5 and a small ε₂.", "From 0.3 eV, the lowest energy that is looked at, to 0.69 eV the crystal is hyperbolic: ε₁ is negative for one polarisation and positive for another, and in both larger in size than ε₂. The loss matters least at 0.36 eV, where ε is −34 + 12i across c and 11 + 1.1i along c. Its upper end is set by the negative ε₁, and just beyond it ε is −6.0 + 6.1i across c. The next widest such range is from 0.81 to 1.04 eV.", "The remaining notes are on the crystal's structure and ground state.", "The magnetic order is undecided, since the lowest states are too close to rank with confidence.", "The crystal comes out as a metal with its U, which suits insulators: a U favours moments, and an order of charges or orbitals that would open a gap can be missed."]}, "run_times": {"this_property": ["r²SCAN+U single point with independent-particle optics (12 atoms, 800 k-points, 400-point k-mesh for the optics, 142 bands, k·p interpolation between the k-points, spin-polarised): 59 s on 16 vCPUs (AMD EPYC)."]}}